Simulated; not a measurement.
{"step": "Co(cyclo[CCHCHCHCH])(Cp)* → Co(Cp)* + cyclo[CCHCHCHCH]*", "abbreviations": {"Cp": "cyclopentadienyl, C5H5"}, "face": "Co(0001)", "about": "Part of a network of reactions for the thermal atomic layer deposition of Co on itself. The slab was cut from the crystal at rev-vdW-DF2's lattice (a = 2.478, c = 4.003 Å), and is 6.0 Å thick, with its lowest 50% of atoms held. It's a magnet in rev-vdW-DF2, with up to 1.7 μB on an atom, and the learned potentials that proposed its structures take no spin. In rev-vdW-DF2's tests of this slab with Cl, CO and an adatom, a finer k-mesh than the energies' moved an energy of adsorption by up to 0.02 eV (1.2%), a wider cell (where the site was the same) by 0.01 eV (0.7%), and more held layers by 0.02 eV (0.9%), where the percentages are of those energies' mean size. r²SCAN+rVV10 makes the clean slab a stronger magnet than rev-vdW-DF2 does (1.80 μB an atom against 1.67), and can stand apart on it: counted from CH₄ and H₂, it puts a C atom 0.67 eV higher, against at most 0.13 on the pure metals without spin.", "method": "Plane-wave PAW DFT in our DFT code. rev-vdW-DF2 made the structures and vibrations, from starts that learned potentials proposed, and r²SCAN+rVV10, optB88-vdW and RPBE are single points on those structures. optB88-vdW is close kin to rev-vdW-DF2, so their agreement shows little, and RPBE has no dispersion, so it binds large fragments too weakly. A star marks what is adsorbed. Each fragment is alone in its cell on a clean face, where a film that grows is crowded and rough. Energies are electronic, with no zero-point energy unless they say so. The slab is Co100, with its lowest 50 atoms held, in a cell of 1.33 nm² by 22.5 Å, with a dipole correction. Its k-mesh is 2×2 shifted for structures and 2×2 shifted for energies, which are extrapolated from a Gaussian smearing of 0.2 eV. Each energy had a search for lower electronic states. rev-vdW-DF2's also tested for a magnet, and the other methods have spin only where it found one. Wavenumbers are with the slab held still, so by the reduced mass the stretch of a bond to one of its atoms is too low, by up to about half where that atom is much the lighter. Reactants and products are each at their lowest found, and apart, from runs that aren't among those timed here. Atoms count as bonded within 1.22 times the sum of their covalent radii plus 0.1 Å, and hollows of different stacking aren't told apart.", "search": "The learned potential PET-MAD began 32 scans, and refined the lowest, which it also tried at 24 other places. Another learned potential climbed from 32 copies of the lowest tops. DFT tried 4 of the lowest paths, and a lower one may exist. Moves between sites and conformers are taken to be faster than the step. One calculator jumped between all these structures, which is the likely cause of any warning on its trajectory's energy.", "known_errors": ["Against 15 barriers of small molecules on Ru, Rh, Ir and NiAl, derived from measurements (three are those of functionals that match molecular beams, one of them RPBE), the mean absolute error was 0.41 eV (46% of the mean size) in rev-vdW-DF2, 0.50 (55%) in r²SCAN+rVV10, 0.35 (39%) in optB88-vdW and 0.16 (18%) in RPBE. On average rev-vdW-DF2 put the 7 from the gas 0.56 eV (77%) too low, the 5 splittings on the surface 0.29 eV (31%) too low and the 3 recombinations 0.28 eV (22%) too high. In rev-vdW-DF2, 29 differences between them of over 0.2 eV (0.87 on average) were 58% off, and 86% had the right sign. So rev-vdW-DF2 missed our pass mark (0.2 eV and 25%, with differences under 50% off and 85% right in sign). RPBE met it. Trends between faces are barely tested. No measured case had a halogen, a precursor or a large ligand, or was on Mo or a silicide.", "In all 26 whole reactions that were checked against tabulated enthalpies (of metal halides, carbonyls and RuO₄), all four methods put the way from the gaseous precursor to the film too far uphill, by a mean 1.6 to 1.9 eV a molecule (47% to 57% of the mean size). Their spread doesn't show this error, and how it's shared among the steps is unknown.", "A random 162 steps were searched again on PET-MAD alone, about three times as hard and from another seed. In rev-vdW-DF2 its top was over 0.1 eV lower (about 14% of a typical barrier) in 24, and that much higher in 11. Only 10 of the lower ones were converged saddles that lead to the products, and those were at most 0.5 eV lower.", "As a test of the program alone, VASP made r²SCAN+rVV10 single points on the same structures for 1099 steps of smaller fragments without spin. Its barriers differed from our DFT code's by a mean 0.004 eV (0.6% of their mean size), and by at most 0.03."], "outcome": "The top is a saddle that was converged on DFT's forces, with a negative curvature along its mode. DFT relaxations from its two sides gave the structures before and after it. Those could stop at 0.05 eV/Å, so either may be a shelf and no true minimum.", "top_above_the_reactants_eV": {"rev-vdW-DF2": 0.8, "r²SCAN+rVV10": 0.72, "optB88-vdW": 0.76, "RPBE": 0.68, "range": "0.12 eV, 16% of their mean size (0.08 eV without RPBE)"}, "reaction_energy_eV": {"rev-vdW-DF2": 0.67, "r²SCAN+rVV10": 0.78, "optB88-vdW": 0.64, "RPBE": 0.47, "range": "0.31 eV, 48% of their mean size (0.14 eV without RPBE)", "signs": "agree"}, "rates": {"about": "By transition-state theory, at kT/h over the highest in free energy of the top and the two sides, with no tunnelling, diffusion or count of equivalent paths. Where two fragments meet, a constant is per site, and is to be multiplied by both coverages. The adsorbate's atoms vibrate harmonically on a rigid slab, with imaginary modes and those under 50 cm⁻¹ raised to that, which understates the entropy of what is loosely bound.", "°C": [200, 300, 400], "forward": {"rev-vdW-DF2_zero_point_change_to_the_top_eV": -0.04, "rev-vdW-DF2_prefactor_over_the_top_at_300_°C_per_s": "9.7e+12", "log10_rate_constant_per_s": {"rev-vdW-DF2": [4.9, 6.3, 7.4], "r²SCAN+rVV10": [5.6, 7.0, 7.9], "optB88-vdW": [5.3, 6.7, 7.6], "RPBE": [6.1, 7.4, 8.3], "range": [1.2, 1.1, 0.9], "range_without_RPBE": [0.7, 0.7, 0.5]}}, "backward": {"rev-vdW-DF2_zero_point_change_to_the_top_eV": -0.01, "rev-vdW-DF2_prefactor_over_the_top_at_300_°C_per_s": "2.3e+12", "log10_rate_constant_per_s": {"rev-vdW-DF2": [11.1, 11.3, 11.5], "r²SCAN+rVV10": [13.0, 13.0, 12.9], "optB88-vdW": [11.1, 11.4, 11.5], "RPBE": [10.2, 10.6, 10.8], "range": [2.8, 2.4, 2.1], "range_without_RPBE": [1.9, 1.7, 1.4]}}}, "in_rev-vdW-DF2": {"apart": {"Co(cyclo[CCHCHCHCH])(Cp)*": "Co to 3 Co; C to 1 Co (×5)", "Co(Cp)*": "Co to 3 Co", "cyclo[CCHCHCHCH]*": "C to 3 Co; C to 1 Co (×4)"}, "along_the_path": {"before": {"eV_against_the_top_on_the_structures_mesh": -0.76, "parting_Co1–C12_Å": 1.92, "bonded": "Co to 3 Co; C to 1 Co (×5)"}, "top": {"eV_against_the_top_on_the_structures_mesh": 0.0, "parting_Co1–C12_Å": 2.89, "bonded": "Co to 3 Co; C to 3 Co; C to 1 Co (×4)"}, "after": {"eV_against_the_top_on_the_structures_mesh": -0.05, "parting_Co1–C12_Å": 3.59, "bonded": "Co to 4 Co; C to 3 Co; C to 1 Co (×4)"}}, "at_the_top": {"bonds_to_the_slab_Å": {"Co1–Co(s)": [2.31, 2.33, 2.33], "C12–Co(s)": [1.92, 2.23, 2.24], "C13–Co(s)": [1.98], "C15–Co(s)": [2.25], "C17–Co(s)": [2.26], "C19–Co(s)": [1.98]}, "own_bonds_Å": {"Co1–C2": 2.1, "Co1–C4": 2.1, "C2–C4": 1.43, "Co1–C6": 2.09, "C4–C6": 1.43, "Co1–C8": 2.1, "C6–C8": 1.43, "Co1–C10": 2.1, "C2–C10": 1.43, "C8–C10": 1.43, "C12–C13": 1.48, "C13–C15": 1.47, "C15–C17": 1.43, "C12–C19": 1.48, "C17–C19": 1.47}, "bader_charge_e": -0.51, "bader_charges_e": {"Co1": 0.34, "C2": -0.1, "C4": -0.1, "C6": -0.11, "C8": -0.1, "C10": -0.1, "C12": -0.3, "C13": -0.15, "C15": -0.13, "C17": -0.13, "C19": -0.15}, "work_function_eV": {"clean": 5.22, "with_it": 4.3}, "d_band_centre_of_the_bonded_atoms_when_clean_eV": -1.39, "moment_of_the_cell_μB": {"clean": 165.6, "with_it": 164.04}, "largest_move_of_a_slab_atom_Å": 0.19, "wavenumbers_cm-1": "42 45 50 65 71 98 133 153 159 191 288 323 325 332 377 550 555 577 597 690 726 735 751 768 786 796 800 803 810 836 873 878 935 942 988 990 993 1022 1038 1038 1069 1106 1198 1210 1242 1289 1327 1330 1334 1399 1406 3049 3052 3088 3101 3116 3134 3142 3148 3154", "structure_Å": "Co1 0.00 0.00 1.89; C2 0.77 -0.42 3.80; H3 1.83 -0.58 4.00; C4 -0.17 -1.42 3.42; H5 0.04 -2.48 3.30; C6 -1.43 -0.78 3.20; H7 -2.35 -1.27 2.89; C8 -1.27 0.62 3.44; H9 -2.04 1.38 3.34; C10 0.09 0.84 3.81; H11 0.55 1.80 4.03; C12 2.49 1.44 1.59; C13 2.63 2.88 1.92; H14 1.83 3.48 2.36; C15 4.05 3.15 2.16; H16 4.42 4.06 2.63; C17 4.75 1.91 2.16; H18 5.73 1.76 2.63; C19 3.79 0.83 1.92; H20 3.90 -0.17 2.36; Co(s) 0.13 -1.40 0.03; Co(s) -1.14 0.81 0.03; Co(s) 1.36 0.78 0.19; Co(s) 3.85 0.76 -0.06; Co(s) 2.58 2.95 -0.06; Co(s) 5.07 2.93 0.17"}}, "notes": ["Whatever has over nine atoms other than H is in a wider cell than the rest. Each energy is taken against its own cell's clean slab.", "In r²SCAN+rVV10 the top lies below the reactants or the products, so the barrier is only the rise to the higher of those."], "doubts": ["Some of these results are doubtful; see the notes after them."], "notes_on_the_results": {"doubts": ["Co(cyclo[CCHCHCHCH])(Cp)* changes the cell's moment by -1.1 μB in rev-vdW-DF2, but by +2.0 in r²SCAN+rVV10, so their magnetic states may differ.", "Co(cyclo[CCHCHCHCH])(Cp)* has a ring that lies on the slab, and holds its Co by only one carbon, so it's well on the way to splitting.", "On a rigid slab the saddle has no imaginary mode, so its lowest one is left out of the rates.", "The top changes the cell's moment by -1.6 μB in rev-vdW-DF2, but by +2.2 in r²SCAN+rVV10, so their magnetic states may differ."]}, "run_times": ["a search for a fragment's poses with the learned potential PET-MAD (120 atoms): 1,143 s on 16 vCPUs (AMD EPYC).", "a search for a step's saddles with the learned potential PET-MAD (120 atoms): 1,908 s on 16 vCPUs (Intel Xeon).", "rev-vdW-DF2 search for a saddle and its ends in our DFT code, with the learned potential PET-MAD choosing the steps, 2 runs (120 atoms): 1,682 to 4,369 s each on 16 vCPUs (AMD EPYC, Intel Xeon).", "rev-vdW-DF2 relaxation of a slab in our DFT code (100 atoms): 225 s on 16 vCPUs (AMD EPYC).", "rev-vdW-DF2 single point on a slab in our DFT code, with a search for lower electronic states, 3 runs (100 to 120 atoms): 259 to 367 s each on 16 vCPUs (AMD EPYC).", "r²SCAN+rVV10 single point on a slab in our DFT code, with a search for lower electronic states, 2 runs (100 to 120 atoms): 455 to 1,657 s each on 16 vCPUs (AMD EPYC, Intel Xeon).", "optB88-vdW single point on a slab in our DFT code, with a search for lower electronic states, 2 runs (100 to 120 atoms): 285 to 987 s each on 16 vCPUs (AMD EPYC, Intel Xeon).", "RPBE single point on a slab in our DFT code, with a search for lower electronic states, 2 runs (100 to 120 atoms): 281 to 464 s each on 16 vCPUs (AMD EPYC, Intel Xeon).", "searches for saddles and their ends with a learned potential, and not DFT (120 atoms): 36 s on one shared H100.", "rev-vdW-DF2 force constants of an adsorbate by finite differences in our DFT code, 4 runs (120 atoms): 1,449 to 5,307 s each on 16 vCPUs (AMD EPYC, Intel Xeon)."]}